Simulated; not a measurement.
{"formula": "Rb3AlAs2", "space_group": "Ibam", "property": "Bader charges", "method": {"name": "r²SCAN+rVV10, with Bader's analysis of the density", "program": "our DFT code", "known_error": "In our tests on over 100 crystals, our DFT code's and VASP's mean charges of an element differed by 0.01 e in the median, and by about 0.3 e at most, in perchlorates, where our DFT code's match a calculation with all the electrons."}, "notes": ["A Bader charge is not an oxidation state: in a salt it's usually smaller, and in an alloy it also counts how the atoms share the space.", "Our own script averages the atoms' charges, and gives any maximum of the density on a bond between two like atoms of a non-metal or metalloid to those atoms."], "caution": "The crystal's structure or ground state is in some doubt; see the notes after the results.", "structure": {"cell": {"a": 8.088, "b": 14.829, "c": 6.715}, "sites": [["Rb", "4a", 0, 0, 0.25], ["Rb", "8j", 0.2128, 0.3211, 0], ["Al", "4b", 0.5, 0, 0.25], ["As", "8j", 0.1712, 0.5887, 0]], "relaxed_in": "r²SCAN+rVV10", "starting_structure": "a calculated one, made by putting other elements into a structure from the Materials Project or the Crystallography Open Database and relaxing it with the learned potential PET-OMat"}, "values": {"mean_charges_e": {"Rb": 0.72, "Al": 1.9, "As": -2.03}, "mean_basin_volumes_Å3": {"Rb": 31.5, "Al": 8.5, "As": 48.6}}, "ground_state": {"method": "r²SCAN+rVV10", "program": "our DFT code", "energy_above_hull_meV_per_atom": 10, "magnetic_order": "none"}, "notes_on_the_results": {"notes": ["The remaining notes are on the crystal's structure and ground state.", "At its size, the gap in r²SCAN+rVV10 is typically 20 to 40% too narrow, by our tests, and can be under half the real one."]}, "run_times": {"this_property": ["Our DFT code, r²SCAN+rVV10 single point with Bader charges (12 atoms, 120 k-points): 48 s on 4 vCPUs (Intel Xeon)."]}}